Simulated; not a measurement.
{"formula": "IrSbAs", "space_group": "P2_1/c", "property": "point defect", "of": {"defect": "C on As's site"}, "method": {"name": "HSE06 supercell at one k-point, with the atoms held where r²SCAN left them after a search in PBEsol, and corrected for its size", "program": "VASP 6.6.1, with our DFT code for the band gap and the permittivities, our DFT code for the step to the valence-band top, and pydefect 0.10.1 for the correction", "known_error": "Only two deep acceptors' levels were checked, which were 0.06 and 0.13 eV deeper than measured. Any check of this hybrid's levels against measurement, here or in the notes, used r²SCAN's step from the supercell's highest filled level to the valence-band top. None was repeated with the hybrid's own step, which is used here. That step is calculated in our DFT code, and is taken to be the same in VASP."}, "notes": ["Charges from +1 to −1 were calculated, in a supercell of 48 atoms whose images lie 9.5 Å apart. There, at one mean-value k-point, away from Γ, VASP relaxed nine defect structures with PBEsol, and then, with r²SCAN, the best at each charge that the defect held. A relaxation stops, often at its first step in the second functional, once it is predicted to gain under 4 meV more in the first or 8 meV in the second, and that gain is counted. One that runs out of steps may have up to 50 meV left. The size correction (after Kumagai and Oba) uses a static permittivity of 26 to 28 by axis.", "Only the nearest neighbours are listed, so longer bonds may be left out."], "caution": "The crystal's structure or ground state is in some doubt; see the notes after the results.", "values": {"host_band_gap_eV": 1.27, "stable_charges": [1, -1], "further_charges_may_be_stable": true, "transition_levels": [{"charges": "+1/-1", "above_valence_band_eV": 0.41, "below_conduction_band_eV": 0.87}]}, "structure": {"cell": {"a": 6.383, "b": 6.344, "c": 6.442, "beta": 113.64}, "sites": [["Ir", "4e", 0.2153, 0.008, 0.204], ["Sb", "4e", 0.3459, 0.6276, 0.1301], ["As", "4e", 0.1524, 0.136, 0.8226]], "relaxed_in": "r²SCAN", "starting_structure": "a calculated one from the Alexandria database"}, "ground_state": {"method": "r²SCAN", "program": "our DFT code", "energy_above_hull_meV_per_atom": 0, "magnetic_order": "none"}, "notes_on_the_results": {"notes": ["VASP then ran HSE06 on three of the defect's structures and on the perfect cell, with the atoms held. Those are the states that were stable in r²SCAN or might become so, and the hybrid hasn't tested any other charge. The valence-band top is the perfect cell's highest level, moved by HSE06's own step from its k-point to the true top, and the gap of 1.3 eV is HSE06's by our DFT code. These values leave out spin–orbit coupling, which narrows the ground state's gap by 0.05 eV. The step from the perfect cell's highest filled level to the valence-band top is 0.23 eV, by two HSE06 runs in our DFT code on r²SCAN's structures: the perfect supercell at its one k-point, and the crystal's own cell on a k-mesh. Having only one k-point shifts that level, usually downwards through the exact exchange, and counting the step from it cancels that error.", "As the Fermi level rises through the gap, the defect's charge goes from +1 to −1. (+1/−1) lies 0.41 eV above the valence-band top and 0.87 eV below the conduction-band bottom. It takes more than one electron at once, but there the charge 0 lies 0.08 eV higher, so near that a negative U isn't shown.", "Counting from the valence-band top, the study from r²SCAN's energies, in the same gap, has (+1/−1) at 0.44 eV.", "At a charge of −1, it has 3 Ir at 2.20 to 2.31 Å and 1 Sb at 2.43 Å, where As had 3 Ir at 2.46 Å and 1 Sb at 2.66 Å. At a charge of +1, it has 3 Ir at 2.08 to 2.10 Å, where As had 3 Ir at 2.46 Å and 1 Sb at 2.66 Å (of which 1 Sb is now 3.41 Å away), and lies 0.6 Å off the site.", "The remaining notes are on the crystal's structure and ground state.", "Without spin–orbit coupling, a narrow gap in r²SCAN of a compound of Sb, Te, Hg or Tl can be too wide as well as too narrow."]}, "run_times": {"this_property": ["Our DFT code, r²SCAN single point (12 atoms, 40 k-points): 13 s on 4 vCPUs (AMD EPYC).", "Our DFT code, HSE06 single point with band energies (12 atoms, 72 k-points, bands at 5 k-points): 4.0 min on 16 vCPUs (AMD EPYC).", "Our DFT code, r²SCAN single point with band energies (12 atoms, 80 k-points, bands at 4 k-points): 13 s on 4 vCPUs (AMD EPYC).", "Our DFT code, r²SCAN DFPT Γ-point phonons, permittivity and Born charges with their ground state (12 atoms, 96 k-points, 490-point k-mesh for the density and further k-points of its own for the field's response): 3.8 min on 16 vCPUs (AMD EPYC).", "pydefect, finite-size charge corrections, 10 runs: 2 to 3 s each on 4 vCPUs, summing to 22 s.", "Our DFT code, HSE06 single point of the perfect supercell for the step to the valence-band top (48 atoms, 1 k-point): 17 s on 16 vCPUs (Intel Xeon).", "Our DFT code, HSE06 single point with band edges for the step to the valence-band top (12 atoms, 100 k-points): 46 s on 16 vCPUs (Intel Xeon).", "Its runs, timed or not, include those on the perfect crystal, and the semilocal search for the defect's structures."]}}